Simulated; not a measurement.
{"formula": "In4AsP3", "space_group": "P-43m", "property": "point defect", "of": {"defect": "Se on P's site"}, "method": {"name": "HSE06 supercell at one k-point, with the atoms relaxed from where r²SCAN+rVV10 left them after a search in PBEsol, and corrected for its size, with r²SCAN+rVV10's changes of energy in a larger supercell of 96 atoms", "program": "VASP 6.6.1, with our DFT code for the band gap and the permittivities, and pydefect 0.10.1 for the correction", "known_error": "Twenty donors' levels were 0.13 eV from measured ones on average, but the eight deeper than 0.1 eV were 0.3 off and the worst 1.2; those tests had no larger supercell and no relaxation in the hybrid."}, "notes": ["Charges from +3 to −3 were calculated, in a supercell of 48 atoms whose images lie 10.3 Å apart. There, at one mean-value k-point, away from Γ, VASP relaxed 22 defect structures with PBEsol, and then, with r²SCAN+rVV10, the best at each charge that the defect held. A relaxation stops, often at its first step in the second functional, once it is predicted to gain under 4 meV more in the first or 8 meV in the second, and that gain is counted. One that runs out of steps may have up to 50 meV left. The size correction (after Kumagai and Oba) uses a static permittivity of 13.1.", "A DX centre isn't ruled out, since the search has missed that deep state of charge −1 in other such donors. Only the nearest neighbours are listed, so longer bonds may be left out.", "A shallow level's depth isn't the hybrid's own, since the model takes its mass and permittivity from the study in r²SCAN."], "caution": "The crystal's structure or ground state is in some doubt; see the notes after the results.", "structure": {"cell": {"a": 5.934}, "sites": [["In", "4e", 0.2539, 0.2539, 0.2539], ["As", "1a", 0, 0, 0], ["P", "3c", 0, 0.5, 0.5]], "relaxed_in": "r²SCAN+rVV10", "starting_structure": "an ordered model of a disordered alloy, made by putting other elements into a structure from the Materials Project or the Crystallography Open Database and relaxing it with the learned potential PET-OMat"}, "values": {"host_band_gap_eV": 1.14, "stable_charges": [1, 0], "further_charges_may_be_stable": true, "transition_levels": [{"charges": "+1/0", "above_valence_band_eV": 1.14, "below_conduction_band_eV": 0.0, "kind": "shallow donor"}]}, "ground_state": {"method": "r²SCAN+rVV10", "program": "our DFT code", "energy_above_hull_meV_per_atom": 4, "magnetic_order": "none"}, "notes_on_the_results": {"notes": ["VASP then relaxed the perfect cell and six of the defect's structures in HSE06, on the same lattice but without dispersion forces. The perfect cell's atoms hardly moved. The valence-band top is the perfect cell's highest level, moved by r²SCAN's step from its k-point to the true top, and the gap of 1.1 eV is HSE06's by our DFT code.", "With r²SCAN+rVV10, VASP also relaxed the states that are stable or nearly so in a larger supercell, of 96 atoms whose images lie 14.5 Å apart, and corrected them likewise. That changed their energies by −0.01 eV at +1. HSE06 wasn't run in that cell, and its energies at those charges are given the same changes.", "As the Fermi level rises through the gap, the defect's charge goes from +1 to 0. (+1/0) is shallow: no deeper state of its electron was found, and a hydrogen-like model with a calculated band mass of 0.083 free-electron masses binds it by under 0.01 eV. No negative state was found to be stable in the gap.", "Counting from the valence-band top, the study from r²SCAN+rVV10's energies, in the same gap, has (+1/0) shallow, under 0.01 eV from the conduction-band bottom by a hydrogen-like model.", "At a charge of +1, it has 4 In at 2.71 Å, where P had 4 In at 2.56 Å.", "The defect's own relaxation in HSE06 gained 0.02 eV at +3, 0.00 eV at +1, 0.01 eV at 0, 0.01 eV at −1, 0.01 eV at −2 and 0.02 eV at −3.", "The remaining notes are on the crystal's structure and ground state.", "At its size, the gap in r²SCAN+rVV10 is typically 20 to 40% too narrow, by our tests, and can be under half the real one."]}, "run_times": {"this_property": ["Our DFT code, r²SCAN single point, 2 runs (8 atoms): 5 s (54 k-points) and 9 s (256 k-points) on 4 vCPUs (AMD EPYC).", "Our DFT code, r²SCAN single point with band energies, 3 runs (8 atoms): from 7 s (108 k-points, bands at 3 k-points) to 14 s (108 k-points, bands at 51 k-points) on 4 vCPUs (AMD EPYC), summing to 28 s.", "Our DFT code, HSE06 single point (8 atoms, 5×5×5 k-mesh): 20 s on 16 vCPUs (AMD EPYC).", "Our DFT code, r²SCAN DFPT Γ-point phonons, permittivity and Born charges with their ground state (8 atoms, 108 k-points, 108-point k-mesh for the density and further k-points of its own for the field's response): 34 s on 16 vCPUs (AMD EPYC).", "pydefect, finite-size charge corrections, 30 runs: 2 to 4 s each on 4 vCPUs, summing to 69 s.", "Its runs, timed or not, include those on the perfect crystal, and the semilocal search for the defect's structures."]}}